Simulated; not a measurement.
{"formula": "V6IrGa", "space_group": "Pm-3", "property": "orbital make-up of the electronic states", "method": {"name": "r²SCAN, with Löwdin's projections of the states", "program": "our DFT code", "known_error": "In our tests on 61 crystals, our DFT code and VASP agreed within 0.05 eV on a centre and 1 point on a share nine times in ten, but another choice of orbitals often changes a share by 10 to 60% of itself, and typically moves a centre by 0.1 eV, or by 0.3 for an early metal's d and 0.7 for a metal's p."}, "notes": ["Our DFT code projects the states on free atoms' orbitals, made orthogonal by Löwdin's method, and our own script averages over energy, so counts and shares are approximate.", "A shell's centre is the mean energy of the middle 80% of its filled states, over all its element's atoms, and its marks are the means around their 10% and 90% points. Its count includes its share of the bonds, so a formally empty shell has one too.", "Energies are from the Fermi level, and states are counted down to −12 eV, or −17 for V 3d, Ga 4s and Ga 4p. A shell may have gaps between its marks, so its centre is a mean and needn't be a level. Weight in a distant band can pull a mark far out, and the centre too.", "Densities of states are of both spins, and are converged to about 5%, except beside narrow peaks and in dips. Those at the Fermi level are averaged over about 0.1 eV, so beside a steep edge they take in its tail.", "The rest of the states lies in shells that aren't named, such as most elements' outer s, or in no orbital, as between the atoms. Most metals' empty p shells aren't projected on, so their neighbours' counts and shares take in part of that weight.", "These states are calculated without spin–orbit coupling, which would split Ir 5d."], "structure": {"cell": {"a": 4.751}, "sites": [["V", "6f", 0.2468, 0, 0.5], ["Ir", "1a", 0, 0, 0], ["Ga", "1b", 0.5, 0.5, 0.5]], "relaxed_in": "r²SCAN", "starting_structure": "a calculated one from the Open Quantum Materials Database"}, "values": {"filled_shells": {"V 3d": {"electrons_per_atom": 4.0, "centre_eV": -1.75, "lower_mark_eV": -4.3, "upper_mark_eV": -0.5}, "Ir 5d": {"electrons_per_atom": 7.8, "centre_eV": -4.05, "lower_mark_eV": -4.9, "upper_mark_eV": -2.0}, "Ga 4s": {"electrons_per_atom": 1.2, "centre_eV": -7.53, "lower_mark_eV": -8.6, "upper_mark_eV": -4.4}, "Ga 4p": {"electrons_per_atom": 2.7, "centre_eV": -3.16, "lower_mark_eV": -5.3, "upper_mark_eV": -1.5}}, "states_at_the_fermi_level_per_eV_per_atom": 0.93, "mean_states_per_eV_per_atom_in_ranges_from_the_fermi_level": {"−1.5 to 0 eV": 1.13, "−0.3 to 0 eV": 0.86, "0 to 0.3 eV": 0.86, "0 to 1.5 eV": 0.91}, "shares_at_the_fermi_level_percent": {"V 3d": 84, "Ir 5d": 3, "Ga 4p": 2, "the rest": 10}, "states_at_the_fermi_level_per_eV_per_atom_of_its_element": {"V 3d": 1.05, "Ir 5d": 0.25, "Ga 4s": 0.024, "Ga 4p": 0.12}}, "ground_state": {"method": "r²SCAN", "program": "our DFT code", "energy_above_hull_meV_per_atom": 12, "magnetic_order": "none"}, "notes_on_the_results": {"notes": ["Within 1.5 eV of the Fermi level the density of states, per eV and atom and averaged over about 0.1 eV, is highest (1.62) at −1.10 eV. It stays above half of that from −2.23 to −0.58 eV, which reaches beyond those 1.5 eV. Within 1.5 eV of the Fermi level it is lowest (0.36) at +1.00 eV."]}, "run_times": {"this_property": ["Our DFT code, r²SCAN single point with density of states (8 atoms, 8×8×8 k-mesh, 14×14×14 k-mesh for the density of states): 28 s on 4 vCPUs (AMD EPYC)."]}}